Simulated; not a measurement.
{"formula": "SrBi2Nb2O9", "space_group": "Cmc2_1", "property": "the band gap in LAK, TASK, mTASK or HLE17, semilocal stand-ins for a hybrid", "method": {"name": "a meta-GGA made for gaps, starting from the crystal as relaxed in r²SCAN", "program": "VASP 6.6.1", "settings": {"functional": "mTASK"}, "run_in": "mTASK", "in_general": "Each meta-GGA is self-consistent on the ground state's structure and magnetic order, without spin–orbit coupling. In our tests against measured gaps, mean errors for s–p semiconductors and wide-gap insulators were: TASK +0.1 and −0.5 eV, mTASK +0.4 and +0.5, LAK −0.2 and −2.4, HLE17 −0.3 and −1.7, and r²SCAN −0.6 and −2.5. All were low for oxides with empty d shells, and TASK averaged −0.7 in oxides and fluorides. VASP gives the levels, and our own scripts find the band edges. Any check in GPAW calls Libxc through a wrapper of our own for LAK and HLE17, and makes some of its PAW files afresh.", "caveats": ["With Tl, Pb or Bi, mTASK's gaps lay 1.0 eV over the measured ones on average in our six tests, partly for want of spin–orbit coupling."]}, "notes": ["With Tl, Pb or Bi, mTASK's gaps lay 1.0 eV over the measured ones on average in our six tests, partly for want of spin–orbit coupling."], "values": {"band_gap_in_mTASK_in_eV": 3.42, "excess_of_the_least_direct_gap_over_the_band_gap_in_mTASK_in_eV": 0}, "structure": {"cell": {"a": 24.981, "b": 5.573, "c": 5.591}, "sites": [["Sr", "4a", 0, 0.25, 0], ["Bi", "8b", 0.1998, 0.2188, 0.078], ["Nb", "8b", 0.0835, 0.2504, 0.4966], ["O", "4a", 0, 0.297, 0.4636], ["O", "8b", 0.0675, 0.0188, 0.7378], ["O", "8b", 0.0847, 0.4754, 0.1987], ["O", "8b", 0.1567, 0.1833, 0.4613], ["O", "8b", 0.2501, 0.479, 0.2829]], "relaxed_in": "r²SCAN", "starting_structure": "a calculated one from the Materials Project"}, "notes_on_the_results": {"notes": ["Band gap in mTASK, by VASP, on the structure that r²SCAN gave: 3.42 eV, direct, at the zone-boundary point k = (1, 0, 0). Here k is in the reciprocal axes of the conventional cell.", "Band gap in r²SCAN itself, by our DFT code in the ground state: 2.82 eV, direct, at the zone-boundary point k = (1, 0, 0)."]}, "run_times": {"this_calculation": ["VASP, mTASK ground state and band-edge search (28 atoms, 36 k-points): 15 min on 16 vCPUs (AMD EPYC)."]}}